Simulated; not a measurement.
{"formula": "C9H7Mo2N7O6", "space_group": "P-1", "property": "effective masses", "method": {"name": "r²SCAN+rVV10 without spin–orbit coupling or phonons, as the bare bands' conductivity masses, averaged over each edge's carriers at 300 K", "program": "The DFT code and BoltzTraP2 26.3.1"}, "notes": ["A carrier's mass is the harmonic mean over directions.", "The distance to the next band is the least at one k-point, among the states within 0.1 eV of the edge.", "A density-of-states mass gives the effective density of states at 300 K, and can lie under the conductivity mass where a band isn't parabolic.", "Values are capped at 50 mₑ. A heavier mass is only rough, and the interpolation's noise can make it far too light.", "The remaining notes are on the crystal's structure and ground state.", "The gap in r²SCAN+rVV10 is typically 20 to 30% too narrow, by our tests."], "caution": "Some of these results are doubtful; see the notes after them.", "values": {"electron_mass_mₑ": 3.5, "electron_masses_by_direction_mₑ": {"along b": 1.2, "at 4° from a": "over 50", "at 2° from the normal to the ab plane": "over 50"}, "electron_density_of_states_mass_mₑ": 7.1, "effective_density_of_conduction_states_at_300_K_per_cm3": 4.8e+20, "conduction_bottom_at": "Γ", "distance_to_the_next_conduction_band_eV": 0.08, "hole_mass_mₑ": "over 50", "hole_masses_by_direction_mₑ": {"at 5° from the normal to the ac plane": "over 50", "at 5° from [101]": "over 50", "at 25° from the normal to the bc plane": "over 50"}, "hole_density_of_states_mass_mₑ": 17, "effective_density_of_valence_states_at_300_K_per_cm3": 1.8e+21, "valence_top_at": "Γ", "distance_to_the_next_valence_band_eV": 0.28}, "structure": {"cell": {"a": 7.145, "b": 7.221, "c": 13.326, "alpha": 87.33, "beta": 80.65, "gamma": 87.33}, "sites": [["Mo", "2i", 0.1836, 0.1204, 0.4323], ["Mo", "2i", 0.2036, 0.6178, 0.462], ["C", "2i", 0.0335, 0.3173, 0.746], ["C", "2i", 0.1669, 0.265, 0.9502], ["C", "2i", 0.2551, 0.281, 0.0346], ["C", "2i", 0.2658, 0.1348, 0.6804], ["C", "2i", 0.2768, 0.2245, 0.8571], ["C", "2i", 0.4418, 0.7937, 0.0667], ["C", "2i", 0.4523, 0.257, 0.0262], ["C", "2i", 0.449, 0.7141, 0.889], ["C", "2i", 0.4719, 0.1899, 0.8489], ["O", "2i", 0.0976, 0.381, 0.4427], ["O", "2i", 0.1295, 0.8732, 0.495], ["O", "2i", 0.1508, 0.0789, 0.3124], ["O", "2i", 0.3119, 0.557, 0.5642], ["O", "2i", 0.3813, 0.6423, 0.3624], ["O", "2i", 0.4222, 0.1304, 0.4254], ["N", "2i", 0.0133, 0.2901, 0.6521], ["N", "2i", 0.16, 0.1761, 0.6109], ["N", "2i", 0.192, 0.2212, 0.7675], ["N", "2i", 0.2195, 0.6934, 0.8061], ["N", "2i", 0.2579, 0.7375, 0.8946], ["N", "2i", 0.3838, 0.6458, 0.7512], ["N", "2i", 0.4688, 0.3444, 0.2017], ["H", "2i", 0.0137, 0.2823, 0.9591], ["H", "2i", 0.0571, 0.5935, 0.2026], ["H", "2i", 0.1697, 0.3091, 0.1077], ["H", "2i", 0.2901, 0.8199, 0.0723], ["H", "2i", 0.391, 0.0441, 0.67], ["H", "2i", 0.3916, 0.6047, 0.6775], ["H", "2i", 0.4423, 0.843, 0.2231]], "relaxed_in": "r²SCAN+rVV10", "starting_structure": "a measured one from the Crystallography Open Database"}, "ground_state": {"method": "r²SCAN+rVV10", "program": "dft", "energy_above_hull_meV_per_atom": 240, "magnetic_order": "none"}, "notes_on_the_results": {"notes": ["Electrons, whose edge lies at Γ: 1.18 mₑ along b, 290 at 4° from a and 5100 at 2° from the normal to the ab plane, with a harmonic mean of 3.53. Their density-of-states mass, with all bands and valleys, is 7.11 mₑ. At the edge's own wavevector, the next band lies 0.18 eV higher. Among the states within 0.1 eV of the edge, that vertical distance falls to about 0.08 eV.", "Holes, whose edge lies at Γ: 64 mₑ at 5° from the normal to the ac plane, 110 at 5° from [101] and 1100 at 25° from the normal to the bc plane, with a harmonic mean of 120. Their density-of-states mass, with all bands and valleys, is 17.0 mₑ. At the edge's own wavevector, the next band lies 0.38 eV lower. Among the states within 0.1 eV of the edge, that vertical distance falls to about 0.28 eV."], "on_the_method": {"known_error": "We have no test on bands as narrow as its electrons' and holes', whose masses depend strongly on the functional, and whose real carriers often hop as small polarons."}}, "run_times": {"this_property": ["r²SCAN+rVV10 single point with band energies, 6 runs (62 atoms, 16 k-points): from 10 s (bands at 1 k-point) to 2.4 min (bands at 320 k-points) on 16 vCPUs (AMD EPYC), summing to 7.3 min.", "BoltzTraP2, band interpolation and Boltzmann transport (62 atoms, 6 bands, 556 irreducible k-points): 4 s on 4 vCPUs (Intel Xeon).", "Together these used 2.0 vCPU-hours."]}}